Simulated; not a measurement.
{"formula": "La6PdSn2", "space_group": "P-62m", "property": "magnetic ground state among collinear orders", "method": {"name": "r²SCAN", "program": "dft", "known_error": "On metals with no moment on V to Ni or in an f shell in our tests, it told rightly whether a magnet has a net moment or is an antiferromagnet in 4 of 7, gave moments to 7 of 18 that have no magnetic order, and made weak magnets' moments several times too large. Its competing phases and elements may have used any of our builds. Put on one zero, their energies agreed within 0.13 meV per atom in nine of ten, but about one magnetic run in fifty ended in another state."}, "notes": ["The moments are spins alone, and a site's is that within a sphere whose radius is about 0.4 of its atom's shortest bond.", "A label such as La1 counts that element's sites, in the structure's order.", "The values with spin–orbit coupling rest on a further run, with no atom moved and the spins started along c. All the others leave it out.", "r²SCAN can give a metal moments that are too large, or that the real one lacks, and can choose the wrong order."], "caution": "Some of these results are doubtful; see the notes after them.", "values": {"magnetic_order": "antiferromagnetic", "kind_of_order_is_decided_in_this_method": false, "net_moment_μB_per_formula_unit": 0.0, "site_moments_μB": {"La1": [0.31, -0.31, 0.19, -0.19], "La2": [0.21, -0.21, 0.05, -0.05, 0.03, -0.03], "Sn": [0.03, -0.03]}, "with_spin_orbit": {"sizes_of_spin_moments_μB": {"La": {"from": 0.03, "to": 0.31}}}, "without_it_on_the_same_k_points": {"sizes_of_spin_moments_μB": {"La": {"from": 0.03, "to": 0.32}}}, "list_of_orders": [{"order": "the ground state's order (spins opposed in none of the La1–La2 pairs at 3.72 Å, none of the La1–La1 pairs at 4.43 Å and 1/3 at 4.55 Å)", "energy_meV_per_magnetic_atom": -2.2}, {"order": "parallel spins (0.3 μB on only half of the La)", "energy_meV_per_magnetic_atom": 0}, {"order": "parallel spins on La1 and La2 with the smaller La1 opposed (0.2 μB on only half of the La)", "energy_meV_per_magnetic_atom": 5.5}]}, "structure": {"cell": {"a": 8.737, "c": 4.413}, "sites": [["La", "3f", 0.4136, 0, 0], ["La", "3g", 0.7565, 0, 0.5], ["Pd", "1a", 0, 0, 0], ["Sn", "2d", "1/3", "2/3", 0.5]], "relaxed_in": "r²SCAN", "starting_structure": "a calculated one from the Alexandria database"}, "ground_state": {"method": "r²SCAN", "program": "dft", "energy_above_hull_meV_per_atom": 22}, "notes_on_the_results": {"notes": ["By their coarse meshes of k-points, the list's energies can be several meV off.", "The magnetic order is undecided, since the lowest states are too close to rank with confidence. One of them has a net moment of 2.7 μB per formula unit, and the values are for another. Spins are parallel out to 4.41 Å, and opposed in 1/3 of the La1–La1 pairs at 4.56 Å and in all of the La1–La2 pairs at 6.15 Å.", "This is the lowest state found from eight collinear starts. The list's distances and energies, per magnetic atom, are from rougher runs with fewer k-points, on the structure relaxed from parallel spins. With the two compared states relaxed and with the full k-points, this state lies 4.0 meV per magnetic atom below parallel spins. The list leaves out further states, from +15.6 up. The atoms that count as magnetic here are 2/3 of the La.", "In its magnetic order, a distortion strains the crystal by up to 0.2% and shifts atoms by up to 0.02 Å, which is averaged out in the structure that is given."]}}